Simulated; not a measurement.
{"series": "a molecule that passivates one dangling bond and frees an H atom (at H122, a dangling bond on Si, backed by two Si and one O) in a stack of HfO₂ on Si(001), by the molecule", "what_changes": "the molecule", "about": "These values are gathered from the members' own records, and the series may have further members that aren't given here. A pair of members is compared in the methods that have both. The methods disagree on it if two put it in opposite orders, each by more than any stated margin, and it's otherwise too close to tell if one is within that margin. Signs are counted likewise. A percentage is null where the mean size is within the margin. Agreement between methods doesn't show that they're right.", "quantities": [{"quantity": "the reaction energy between the separated reactants and products, in eV", "methods_and_checks": ["Plane-wave PAW DFT, with waves that fade out about a cutoff of 510 eV and end at 561, the one k-point (¼, ¼, ¼) and 0.01 eV of Gaussian smearing. A learned potential proposed each route, and r²SCAN and HSE06 each relaxed its ends and its elastic band, unless a member's note says otherwise. The other hybrids are single points on HSE06's path, and the other functionals on r²SCAN's. Each member has its own lowest route, so the partner atoms can differ, as well as what the series changes. A route has a start and an end. Each is this route's own local minimum, with the reactants or the products side by side, and their lowest form can lie well under it. A site alone was relaxed once from the clean stack's structure, with no search for lower forms. Against 10 measured activation energies of H₂'s reaction with dangling bonds and of the H's loss, with zero-point terms, HSE06 was 0.35 eV off on average (16% of their size). That missed our marks, but beat predicting no change between like cases. The others' mean misses were: HISS 0.36 eV (17%), r²SCAN 0.39 eV (18%). At the Si and Ge of a channel, its barriers counted from H₂ in the gas were on average 0.33 eV too low (21%), and its energies to free an H atom 0.48 eV too high (18%). Some of the measured barriers count from H₂ dissolved in the oxide, which could move that first error by 0.1 eV (6%) either way. Those are all in Si, SiGe, SiC or SiO₂, and no other material's, passivant's or step's energy was checked."], "members": [{"member": "HCl", "note": "In r²SCAN the start reacted as it relaxed, so it was relaxed again with Si4–Cl238 held apart, at about a learned potential's distance. It is no minimum, and energies that count from it depend on that distance. In r²SCAN the H that is given off ends bonded to Si10, and not as a free atom. In r²SCAN the program warned that the band's barrier is doubtful. In r²SCAN no point of the path is higher than its start, which stands for the top. The hybrids' values are single points on r²SCAN's path.", "HSE06": 0.5, "HISS": 0.34, "LC-ωPBE": 0.3, "r²SCAN": 0.38, "r²SCAN+rVV10": 0.13, "RPBE": 1.11}, {"member": "H₂", "note": "In HSE06 and r²SCAN the H that is given off ends bonded to Si10, and not as a free atom.", "HSE06": 0.96, "HISS": 0.87, "LC-ωPBE": 0.83, "r²SCAN": 1.06, "r²SCAN+rVV10": 1.03, "RPBE": 1.19}], "agreement": {"margin": 0.05, "all methods": {"on_each_member's_sign": {"agree": 2, "disagree": 0}, "on_each_pair's_order": {"agree": 1, "disagree": 0}}, "HISS against HSE06": {"on_each_member's_sign": {"agree": 2, "disagree": 0}, "on_each_pair's_order": {"agree": 1, "disagree": 0}, "mean_difference": -0.125, "mean_absolute_difference_as_percent_of_the_mean_size": 17.1, "mean_absolute_difference_in_changes_between_members_as_percent_of_their_mean_size": 15.2}, "LC-ωPBE against HSE06": {"on_each_member's_sign": {"agree": 2, "disagree": 0}, "on_each_pair's_order": {"agree": 1, "disagree": 0}, "mean_difference": -0.165, "mean_absolute_difference_as_percent_of_the_mean_size": 22.6, "mean_absolute_difference_in_changes_between_members_as_percent_of_their_mean_size": 15.2}, "r²SCAN against HSE06": {"on_each_member's_sign": {"agree": 2, "disagree": 0}, "on_each_pair's_order": {"agree": 1, "disagree": 0}, "mean_difference": -0.01, "mean_absolute_difference_as_percent_of_the_mean_size": 15.1, "mean_absolute_difference_in_changes_between_members_as_percent_of_their_mean_size": 47.8}, "r²SCAN+rVV10 against HSE06": {"on_each_member's_sign": {"agree": 2, "disagree": 0}, "on_each_pair's_order": {"agree": 1, "disagree": 0}, "mean_difference": -0.15, "mean_absolute_difference_as_percent_of_the_mean_size": 30.1, "mean_absolute_difference_in_changes_between_members_as_percent_of_their_mean_size": 95.7}, "RPBE against HSE06": {"on_each_member's_sign": {"agree": 2, "disagree": 0}, "on_each_pair's_order": {"agree": 1, "disagree": 0}, "mean_difference": 0.42, "mean_absolute_difference_as_percent_of_the_mean_size": 57.5, "mean_absolute_difference_in_changes_between_members_as_percent_of_their_mean_size": 82.6}}}, {"quantity": "the barrier from the start, in eV", "methods_and_checks": ["Plane-wave PAW DFT, with waves that fade out about a cutoff of 510 eV and end at 561, the one k-point (¼, ¼, ¼) and 0.01 eV of Gaussian smearing. A learned potential proposed each route, and r²SCAN and HSE06 each relaxed its ends and its elastic band, unless a member's note says otherwise. The other hybrids are single points on HSE06's path, and the other functionals on r²SCAN's. Each member has its own lowest route, so the partner atoms can differ, as well as what the series changes. A route has a start and an end. Each is this route's own local minimum, with the reactants or the products side by side, and their lowest form can lie well under it. A site alone was relaxed once from the clean stack's structure, with no search for lower forms. Against 10 measured activation energies of H₂'s reaction with dangling bonds and of the H's loss, with zero-point terms, HSE06 was 0.35 eV off on average (16% of their size). That missed our marks, but beat predicting no change between like cases. The others' mean misses were: HISS 0.36 eV (17%), r²SCAN 0.39 eV (18%). At the Si and Ge of a channel, its barriers counted from H₂ in the gas were on average 0.33 eV too low (21%), and its energies to free an H atom 0.48 eV too high (18%). Some of the measured barriers count from H₂ dissolved in the oxide, which could move that first error by 0.1 eV (6%) either way. Those are all in Si, SiGe, SiC or SiO₂, and no other material's, passivant's or step's energy was checked."], "members": [{"member": "H₂", "note": "In HSE06 and r²SCAN the H that is given off ends bonded to Si10, and not as a free atom.", "HSE06": 0.73, "HISS": 0.74, "LC-ωPBE": 0.72, "r²SCAN": 0.68, "r²SCAN+rVV10": 0.68, "RPBE": 0.74}, {"member": "H₂O", "note": "In HSE06 and r²SCAN the H that is given off ends bonded to Si15, and not as a free atom. In HSE06 the program warned that an end may lie above its minimum, which would make the barrier from it too low. In HSE06 the path passes a well of at least 1.10 eV, so it is more than one step, and only one of its tops was climbed. In HSE06 the path dips at least 1.10 eV under its start on that side of the top, so the barrier from that dip is higher. In r²SCAN the start reacted as it relaxed, so it was relaxed again with Si4–O238 held apart, at about a learned potential's distance. It is no minimum, and energies that count from it depend on that distance. In r²SCAN the path passes a well of at least 1.17 eV, so it is more than one step, and only one of its tops was climbed. In r²SCAN the path dips at least 1.17 eV under its start on that side of the top, so the barrier from that dip is higher. The two paths differ in whether O197–Hf215 changes, so some of the functionals' spread may come from that.", "HSE06": 0.89, "HISS": 1.1, "LC-ωPBE": 1.15, "r²SCAN": 0.72, "r²SCAN+rVV10": 0.72, "RPBE": 0.56}], "agreement": {"margin": 0.05, "all methods": {"on_each_member's_sign": {"agree": 2, "disagree": 0}, "on_each_pair's_order": {"agree": 0, "disagree": 1}}, "HISS against HSE06": {"on_each_member's_sign": {"agree": 2, "disagree": 0}, "on_each_pair's_order": {"agree": 1, "disagree": 0}, "mean_difference": 0.11, "mean_absolute_difference_as_percent_of_the_mean_size": 13.6, "mean_absolute_difference_in_changes_between_members_as_percent_of_their_mean_size": 125.0}, "LC-ωPBE against HSE06": {"on_each_member's_sign": {"agree": 2, "disagree": 0}, "on_each_pair's_order": {"agree": 1, "disagree": 0}, "mean_difference": 0.125, "mean_absolute_difference_as_percent_of_the_mean_size": 16.7, "mean_absolute_difference_in_changes_between_members_as_percent_of_their_mean_size": 168.7}, "r²SCAN against HSE06": {"on_each_member's_sign": {"agree": 2, "disagree": 0}, "on_each_pair's_order": {"agree": 0, "disagree": 0, "too_close_to_tell": 1}, "mean_difference": -0.11, "mean_absolute_difference_as_percent_of_the_mean_size": 13.6, "mean_absolute_difference_in_changes_between_members_as_percent_of_their_mean_size": 75.0}, "r²SCAN+rVV10 against HSE06": {"on_each_member's_sign": {"agree": 2, "disagree": 0}, "on_each_pair's_order": {"agree": 0, "disagree": 0, "too_close_to_tell": 1}, "mean_difference": -0.11, "mean_absolute_difference_as_percent_of_the_mean_size": 13.6, "mean_absolute_difference_in_changes_between_members_as_percent_of_their_mean_size": 75.0}, "RPBE against HSE06": {"on_each_member's_sign": {"agree": 2, "disagree": 0}, "on_each_pair's_order": {"agree": 0, "disagree": 1}, "mean_difference": -0.16, "mean_absolute_difference_as_percent_of_the_mean_size": 21.0, "mean_absolute_difference_in_changes_between_members_as_percent_of_their_mean_size": 212.5}}}, {"quantity": "the reverse barrier, in eV", "methods_and_checks": ["Plane-wave PAW DFT, with waves that fade out about a cutoff of 510 eV and end at 561, the one k-point (¼, ¼, ¼) and 0.01 eV of Gaussian smearing. A learned potential proposed each route, and r²SCAN and HSE06 each relaxed its ends and its elastic band, unless a member's note says otherwise. The other hybrids are single points on HSE06's path, and the other functionals on r²SCAN's. Each member has its own lowest route, so the partner atoms can differ, as well as what the series changes. A route has a start and an end. Each is this route's own local minimum, with the reactants or the products side by side, and their lowest form can lie well under it. A site alone was relaxed once from the clean stack's structure, with no search for lower forms. Against 10 measured activation energies of H₂'s reaction with dangling bonds and of the H's loss, with zero-point terms, HSE06 was 0.35 eV off on average (16% of their size). That missed our marks, but beat predicting no change between like cases. The others' mean misses were: HISS 0.36 eV (17%), r²SCAN 0.39 eV (18%). At the Si and Ge of a channel, its barriers counted from H₂ in the gas were on average 0.33 eV too low (21%), and its energies to free an H atom 0.48 eV too high (18%). Some of the measured barriers count from H₂ dissolved in the oxide, which could move that first error by 0.1 eV (6%) either way. Those are all in Si, SiGe, SiC or SiO₂, and no other material's, passivant's or step's energy was checked."], "members": [{"member": "H₂", "note": "In HSE06 and r²SCAN the H that is given off ends bonded to Si10, and not as a free atom.", "HSE06": 0.74, "HISS": 0.69, "LC-ωPBE": 0.63, "r²SCAN": 0.71, "r²SCAN+rVV10": 0.69, "RPBE": 0.8}, {"member": "H₂O", "note": "In HSE06 and r²SCAN the H that is given off ends bonded to Si15, and not as a free atom. In HSE06 the program warned that an end may lie above its minimum, which would make the barrier from it too low. In HSE06 the path passes a well of at least 1.10 eV, so it is more than one step, and only one of its tops was climbed. In HSE06 the path dips at least 1.10 eV under its start on that side of the top, so the barrier from that dip is higher. In r²SCAN the start reacted as it relaxed, so it was relaxed again with Si4–O238 held apart, at about a learned potential's distance. It is no minimum, and energies that count from it depend on that distance. In r²SCAN the path passes a well of at least 1.17 eV, so it is more than one step, and only one of its tops was climbed. In r²SCAN the path dips at least 1.17 eV under its start on that side of the top, so the barrier from that dip is higher. The two paths differ in whether O197–Hf215 changes, so some of the functionals' spread may come from that.", "HSE06": 1.34, "HISS": 1.51, "LC-ωPBE": 1.55, "r²SCAN": 1.33, "r²SCAN+rVV10": 1.3, "RPBE": 1.13}, {"member": "NH₃", "note": "In HSE06 and r²SCAN the step between the relaxed ends differs from its name, as Si4–N238 is bonded at both ends. In HSE06 and r²SCAN the H that is given off ends bonded to Si10, and not as a free atom.", "HSE06": 0.54, "HISS": 0.68, "LC-ωPBE": 0.7, "r²SCAN": 0.54, "r²SCAN+rVV10": 0.54, "RPBE": 0.35}], "agreement": {"margin": 0.05, "all methods": {"on_each_member's_sign": {"agree": 3, "disagree": 0}, "on_each_pair's_order": {"agree": 2, "disagree": 1}}, "HISS against HSE06": {"on_each_member's_sign": {"agree": 3, "disagree": 0}, "on_each_pair's_order": {"agree": 2, "disagree": 0, "too_close_to_tell": 1}, "mean_difference": 0.0867, "mean_absolute_difference_as_percent_of_the_mean_size": 13.7, "mean_absolute_difference_in_changes_between_members_as_percent_of_their_mean_size": 27.5}, "LC-ωPBE against HSE06": {"on_each_member's_sign": {"agree": 3, "disagree": 0}, "on_each_pair's_order": {"agree": 2, "disagree": 1}, "mean_difference": 0.0867, "mean_absolute_difference_as_percent_of_the_mean_size": 18.3, "mean_absolute_difference_in_changes_between_members_as_percent_of_their_mean_size": 40.0}, "r²SCAN against HSE06": {"on_each_member's_sign": {"agree": 3, "disagree": 0}, "on_each_pair's_order": {"agree": 3, "disagree": 0}, "mean_difference": -0.0133, "mean_absolute_difference_as_percent_of_the_mean_size": 1.5, "mean_absolute_difference_in_changes_between_members_as_percent_of_their_mean_size": 3.8}, "r²SCAN+rVV10 against HSE06": {"on_each_member's_sign": {"agree": 3, "disagree": 0}, "on_each_pair's_order": {"agree": 3, "disagree": 0}, "mean_difference": -0.03, "mean_absolute_difference_as_percent_of_the_mean_size": 3.4, "mean_absolute_difference_in_changes_between_members_as_percent_of_their_mean_size": 6.3}, "RPBE against HSE06": {"on_each_member's_sign": {"agree": 3, "disagree": 0}, "on_each_pair's_order": {"agree": 3, "disagree": 0}, "mean_difference": -0.113, "mean_absolute_difference_as_percent_of_the_mean_size": 17.6, "mean_absolute_difference_in_changes_between_members_as_percent_of_their_mean_size": 33.8}}}, {"quantity": "the reaction energy, in eV", "methods_and_checks": ["Plane-wave PAW DFT, with waves that fade out about a cutoff of 510 eV and end at 561, the one k-point (¼, ¼, ¼) and 0.01 eV of Gaussian smearing. A learned potential proposed each route, and r²SCAN and HSE06 each relaxed its ends and its elastic band, unless a member's note says otherwise. The other hybrids are single points on HSE06's path, and the other functionals on r²SCAN's. Each member has its own lowest route, so the partner atoms can differ, as well as what the series changes. A route has a start and an end. Each is this route's own local minimum, with the reactants or the products side by side, and their lowest form can lie well under it. A site alone was relaxed once from the clean stack's structure, with no search for lower forms. Against 10 measured activation energies of H₂'s reaction with dangling bonds and of the H's loss, with zero-point terms, HSE06 was 0.35 eV off on average (16% of their size). That missed our marks, but beat predicting no change between like cases. The others' mean misses were: HISS 0.36 eV (17%), r²SCAN 0.39 eV (18%). At the Si and Ge of a channel, its barriers counted from H₂ in the gas were on average 0.33 eV too low (21%), and its energies to free an H atom 0.48 eV too high (18%). Some of the measured barriers count from H₂ dissolved in the oxide, which could move that first error by 0.1 eV (6%) either way. Those are all in Si, SiGe, SiC or SiO₂, and no other material's, passivant's or step's energy was checked."], "members": [{"member": "H₂", "note": "In HSE06 and r²SCAN the H that is given off ends bonded to Si10, and not as a free atom.", "HSE06": -0.01, "HISS": 0.05, "LC-ωPBE": 0.09, "r²SCAN": -0.02, "r²SCAN+rVV10": -0.01, "RPBE": -0.05}, {"member": "H₂O", "note": "In HSE06 and r²SCAN the H that is given off ends bonded to Si15, and not as a free atom. In HSE06 the program warned that an end may lie above its minimum, which would make the barrier from it too low. In HSE06 the path passes a well of at least 1.10 eV, so it is more than one step, and only one of its tops was climbed. In HSE06 the path dips at least 1.10 eV under its start on that side of the top, so the barrier from that dip is higher. In r²SCAN the start reacted as it relaxed, so it was relaxed again with Si4–O238 held apart, at about a learned potential's distance. It is no minimum, and energies that count from it depend on that distance. In r²SCAN the path passes a well of at least 1.17 eV, so it is more than one step, and only one of its tops was climbed. In r²SCAN the path dips at least 1.17 eV under its start on that side of the top, so the barrier from that dip is higher. The two paths differ in whether O197–Hf215 changes, so some of the functionals' spread may come from that.", "HSE06": -0.46, "HISS": -0.4, "LC-ωPBE": -0.39, "r²SCAN": -0.61, "r²SCAN+rVV10": -0.58, "RPBE": -0.57}], "agreement": {"margin": 0.05, "all methods": {"on_each_member's_sign": {"agree": 1, "disagree": 0, "too_close_to_tell": 1}, "on_each_pair's_order": {"agree": 1, "disagree": 0}}, "HISS against HSE06": {"on_each_member's_sign": {"agree": 1, "disagree": 0, "too_close_to_tell": 1}, "on_each_pair's_order": {"agree": 1, "disagree": 0}, "mean_difference": 0.06, "mean_absolute_difference_as_percent_of_the_mean_size": 25.5, "mean_absolute_difference_in_changes_between_members_as_percent_of_their_mean_size": 0.0}, "LC-ωPBE against HSE06": {"on_each_member's_sign": {"agree": 1, "disagree": 0, "too_close_to_tell": 1}, "on_each_pair's_order": {"agree": 1, "disagree": 0}, "mean_difference": 0.085, "mean_absolute_difference_as_percent_of_the_mean_size": 36.2, "mean_absolute_difference_in_changes_between_members_as_percent_of_their_mean_size": 6.7}, "r²SCAN against HSE06": {"on_each_member's_sign": {"agree": 1, "disagree": 0, "too_close_to_tell": 1}, "on_each_pair's_order": {"agree": 1, "disagree": 0}, "mean_difference": -0.08, "mean_absolute_difference_as_percent_of_the_mean_size": 34.0, "mean_absolute_difference_in_changes_between_members_as_percent_of_their_mean_size": 31.1}, "r²SCAN+rVV10 against HSE06": {"on_each_member's_sign": {"agree": 1, "disagree": 0, "too_close_to_tell": 1}, "on_each_pair's_order": {"agree": 1, "disagree": 0}, "mean_difference": -0.06, "mean_absolute_difference_as_percent_of_the_mean_size": 25.5, "mean_absolute_difference_in_changes_between_members_as_percent_of_their_mean_size": 26.7}, "RPBE against HSE06": {"on_each_member's_sign": {"agree": 1, "disagree": 0, "too_close_to_tell": 1}, "on_each_pair's_order": {"agree": 1, "disagree": 0}, "mean_difference": -0.075, "mean_absolute_difference_as_percent_of_the_mean_size": 31.9, "mean_absolute_difference_in_changes_between_members_as_percent_of_their_mean_size": 15.6}}}, {"quantity": "the top's height over the separated reactants, with the site neutral, any molecule in the gas and any carrier at the band edge of Si, in eV", "methods_and_checks": ["Plane-wave PAW DFT, with waves that fade out about a cutoff of 510 eV and end at 561, the one k-point (¼, ¼, ¼) and 0.01 eV of Gaussian smearing. A learned potential proposed each route, and r²SCAN and HSE06 each relaxed its ends and its elastic band, unless a member's note says otherwise. The other hybrids are single points on HSE06's path, and the other functionals on r²SCAN's. Each member has its own lowest route, so the partner atoms can differ, as well as what the series changes. A route has a start and an end. Each is this route's own local minimum, with the reactants or the products side by side, and their lowest form can lie well under it. A site alone was relaxed once from the clean stack's structure, with no search for lower forms. Against 10 measured activation energies of H₂'s reaction with dangling bonds and of the H's loss, with zero-point terms, HSE06 was 0.35 eV off on average (16% of their size). That missed our marks, but beat predicting no change between like cases. The others' mean misses were: HISS 0.36 eV (17%), r²SCAN 0.39 eV (18%). At the Si and Ge of a channel, its barriers counted from H₂ in the gas were on average 0.33 eV too low (21%), and its energies to free an H atom 0.48 eV too high (18%). Some of the measured barriers count from H₂ dissolved in the oxide, which could move that first error by 0.1 eV (6%) either way. Those are all in Si, SiGe, SiC or SiO₂, and no other material's, passivant's or step's energy was checked."], "members": [{"member": "H₂", "note": "In HSE06 and r²SCAN the H that is given off ends bonded to Si10, and not as a free atom.", "HSE06": 0.99, "HISS": 0.95, "LC-ωPBE": 0.95, "r²SCAN": 0.88, "r²SCAN+rVV10": 0.77, "RPBE": 1.29}, {"member": "H₂O", "note": "In HSE06 and r²SCAN the H that is given off ends bonded to Si15, and not as a free atom. In HSE06 the program warned that an end may lie above its minimum, which would make the barrier from it too low. In HSE06 the path passes a well of at least 1.10 eV, so it is more than one step, and only one of its tops was climbed. In HSE06 the path dips at least 1.10 eV under its start on that side of the top, so the barrier from that dip is higher. In r²SCAN the start reacted as it relaxed, so it was relaxed again with Si4–O238 held apart, at about a learned potential's distance. It is no minimum, and energies that count from it depend on that distance. In r²SCAN the path passes a well of at least 1.17 eV, so it is more than one step, and only one of its tops was climbed. In r²SCAN the path dips at least 1.17 eV under its start on that side of the top, so the barrier from that dip is higher. The two paths differ in whether O197–Hf215 changes, so some of the functionals' spread may come from that.", "HSE06": 0.71, "HISS": 0.81, "LC-ωPBE": 0.89, "r²SCAN": 0.41, "r²SCAN+rVV10": 0.18, "RPBE": 1.01}, {"member": "NH₃", "note": "In HSE06 and r²SCAN the step between the relaxed ends differs from its name, as Si4–N238 is bonded at both ends. In HSE06 and r²SCAN the H that is given off ends bonded to Si10, and not as a free atom.", "HSE06": 0.52, "HISS": 0.61, "LC-ωPBE": 0.69, "r²SCAN": 0.21, "r²SCAN+rVV10": -0.07, "RPBE": 0.92}], "agreement": {"margin": 0.05, "all methods": {"on_each_member's_sign": {"agree": 2, "disagree": 1}, "on_each_pair's_order": {"agree": 3, "disagree": 0}}, "HISS against HSE06": {"on_each_member's_sign": {"agree": 3, "disagree": 0}, "on_each_pair's_order": {"agree": 3, "disagree": 0}, "mean_difference": 0.05, "mean_absolute_difference_as_percent_of_the_mean_size": 10.4, "mean_absolute_difference_in_changes_between_members_as_percent_of_their_mean_size": 29.8}, "LC-ωPBE against HSE06": {"on_each_member's_sign": {"agree": 3, "disagree": 0}, "on_each_pair's_order": {"agree": 3, "disagree": 0}, "mean_difference": 0.103, "mean_absolute_difference_as_percent_of_the_mean_size": 17.6, "mean_absolute_difference_in_changes_between_members_as_percent_of_their_mean_size": 46.8}, "r²SCAN against HSE06": {"on_each_member's_sign": {"agree": 3, "disagree": 0}, "on_each_pair's_order": {"agree": 3, "disagree": 0}, "mean_difference": -0.24, "mean_absolute_difference_as_percent_of_the_mean_size": 32.4, "mean_absolute_difference_in_changes_between_members_as_percent_of_their_mean_size": 42.6}, "r²SCAN+rVV10 against HSE06": {"on_each_member's_sign": {"agree": 2, "disagree": 1}, "on_each_pair's_order": {"agree": 3, "disagree": 0}, "mean_difference": -0.447, "mean_absolute_difference_as_percent_of_the_mean_size": 60.4, "mean_absolute_difference_in_changes_between_members_as_percent_of_their_mean_size": 78.7}, "RPBE against HSE06": {"on_each_member's_sign": {"agree": 3, "disagree": 0}, "on_each_pair's_order": {"agree": 3, "disagree": 0}, "mean_difference": 0.333, "mean_absolute_difference_as_percent_of_the_mean_size": 45.0, "mean_absolute_difference_in_changes_between_members_as_percent_of_their_mean_size": 21.3}}}]}